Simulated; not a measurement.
{"material": "amorphous SiO₂/largely crystalline HfO₂ with an oxide layer of 75% Li and 25% Sc", "family": "dipole layers between amorphous silica and largely crystalline hafnia", "design": {"dopant": "Li", "codopant": "Sc", "share": 25}, "added_cations_1e14_per_cm2": {"Li": 5.44, "Sc": 1.81}, "method": "Learned potentials made this structure. NEP89 quenched the two films, and PET-MAD relaxed them, and then, with every mass set to 25 u, melted the middle of the stack at 5000 K, held it at 3200 K for 4.5 ps, cooled it to 1400 K in 9 ps and then to 100 K, and relaxed it. r²SCAN at 500 eV (PAW, Γ point, dipole correction) then relaxed it for up to 12 steps, towards 0.12 eV/Å. Atoms tagged 0 stayed where the potentials put them, and those tagged 2 moved as one body. The undoped stacks' and crystalline oxides' values were calculated beforehand in the DFT code, with the same PAW files. A threshold shift is the vacuum step of a blank, which is the same stack with a layer of HfO₂, less this stack's.", "check_against_measurements": "This method missed its check: for six elements, differences between mean shifts were 0.32 V off, where 0.25 was allowed and predicting no change gives 0.44. That supports a large change's direction, and not its size. The other quantities are unchecked. No measured shift was compared for Li. Measured with Sc alone, in other stacks: −0.05 V for a whole film of its oxide, with fixed charge taken out (Adachi et al., ECS Transactions 11(4), 157, 2007).", "limits": "There is no silicon channel, gate metal or fixed charge, and the layer was put at the interface by hand. The potentials have no explicit long-range electrostatics. PET-MAD's energies favour large dipoles more than r²SCAN's do, so it probably exaggerates differences between layers. The slab's free faces can set its gap. The melt's height is fixed by an assumed volume for each oxide, which the added thickness mostly repeats.", "note": "This is one small glass. Its step scatters from glass to glass by 0.6 to 1.2 V, depending on the layer, so only the mean of many is a prediction. A state's shares are as the DFT code divides it among the atoms, and another division would give other shares.", "zero_of_the_shifts": "The blank only adds HfO₂ to HfO₂, which should shift nothing, yet its vacuum step lies 0.26 ± 0.05 V from that of the stack with no layer, for an unknown cause. So the zero of these shifts is unsure by about that much, and those from the blank were mostly more negative than the measured ones.", "threshold_shift_of_all_cells_V": {"mean": -0.676, "standard_error": 0.066, "cells": 127, "mean_from_the_stack_with_no_layer": -0.414}, "r2SCAN": {"vacuum_step_hafnia_less_silica_eV": -0.611, "slab_gap_eV": 3.817, "highest_filled_state_shares": {"O": 0.93, "Si": 0.05, "Hf": 0.01, "Sc": 0.0, "Li": 0.02}, "lowest_empty_state_shares": {"O": 0.41, "Si": 0.0, "Hf": 0.55, "Sc": 0.04, "Li": 0.0}, "threshold_shift_V": -0.655, "largest_force_left_eV_per_angstrom": 0.096, "dopants": {"Li": {"effective_coordination_number": 3.13, "oxygen_bond_angstrom": 1.976, "share_of_its_oxygens_on_Si": 0.53, "share_of_its_oxygens_on_Hf": 0.79}, "Sc": {"effective_coordination_number": 3.99, "oxygen_bond_angstrom": 2.047, "share_of_its_oxygens_on_Si": 0.67, "share_of_its_oxygens_on_Hf": 0.56}}, "Si_O_Si_bridges": 39, "oxygens_on_one_Si": 18, "O_O_bonds": 0}, "structure_from_the_learned_potentials": {"cell_angstrom": [10.5, 10.5, 28.0], "elements": "O O Si O O O O O O Si Si O Si Si Si O O O Si O O O Si O O O Si Si O O Si O O O Si O Si O O Si O O O O O Si O Si O Si Si O O Si Si Si O O O O O Si O O O O Si Si O O O O Hf O O Hf Hf O O Hf O O O Hf O O O O O O O O O Hf O O O Hf Hf O O Hf O Hf O O Hf O Hf O Hf O O O Hf O Hf Hf O O O O O Hf Hf O Hf Hf Hf Hf O O O O O O Hf O O O O Hf O O Sc O O Li O Li O Sc O O Li Li Li Li", "tags": "01111011100000101111101111100001011011100010001001100011011011101101010121122121111122211211222211222111122221212111122222112112111111221122222211111111111111", "positions_angstrom": [[4.499, 5.243, 8.214], [1.736, 2.575, 10.07], [4.637, 3.414, 13.639], [7.104, 4.115, 16.502], [3.429, 9.653, 14.214], [5.368, 9.921, 8.043], [7.148, 6.464, 14.0], [10.17, 2.183, 11.804], [7.624, 2.724, 11.073], [0.792, 3.009, 8.864], [7.914, 2.068, 6.59], [8.447, 5.785, 8.723], [2.76, 0.124, 5.849], [0.438, 2.083, 6.079], [9.223, 6.65, 9.915], [2.792, 8.955, 5.436], [4.346, 8.168, 12.447], [8.432, 6.497, 11.283], [1.472, 5.632, 10.961], [0.253, 6.08, 10.013], [8.922, 0.509, 10.212], [0.823, 3.657, 5.695], [4.871, 8.239, 10.85], [9.465, 8.338, 9.712], [8.863, 9.258, 12.195], [5.856, 1.275, 10.059], [1.26, 2.595, 11.666], [3.788, 9.513, 8.237], [1.086, 4.467, 8.145], [6.609, 2.054, 5.585], [2.963, 7.455, 6.267], [4.944, 6.698, 10.353], [4.731, 3.863, 5.959], [6.723, 1.723, 14.951], [4.395, 5.292, 9.804], [4.02, 1.155, 5.431], [3.297, 6.431, 16.032], [0.468, 9.94, 11.594], [6.384, 8.731, 11.029], [8.201, 5.135, 7.266], [9.337, 1.757, 5.836], [6.716, 5.608, 6.697], [5.259, 8.025, 15.221], [8.079, 3.522, 7.294], [2.84, 0.066, 7.469], [6.01, 0.874, 8.459], [5.326, 4.034, 10.303], [5.057, 2.26, 6.117], [9.622, 5.495, 6.496], [9.078, 2.122, 10.622], [5.986, 2.708, 10.937], [3.342, 8.028, 7.744], [1.396, 0.926, 5.389], [5.08, 5.308, 6.684], [4.823, 8.887, 13.874], [7.159, 3.255, 15.074], [7.493, 1.018, 7.78], [5.233, 2.487, 12.363], [8.728, 3.335, 14.716], [1.676, 6.366, 6.284], [2.825, 5.247, 10.179], [10.224, 9.842, 13.113], [9.742, 3.01, 9.443], [4.261, 6.503, 5.886], [3.872, 9.182, 9.903], [8.53, 8.673, 14.529], [0.707, 5.04, 6.633], [9.587, 9.602, 10.719], [0.707, 1.94, 7.661], [2.221, 1.784, 12.547], [5.08, 1.998, 7.73], [9.556, 0.582, 13.942], [9.054, 4.722, 21.072], [2.46, 5.004, 16.371], [8.81, 0.792, 16.472], [3.802, 2.135, 22.177], [7.302, 2.136, 22.179], [5.615, 4.571, 18.998], [5.551, 6.084, 22.552], [1.652, 5.263, 13.786], [1.057, 3.408, 14.547], [5.45, 9.97, 18.912], [6.745, 9.811, 16.651], [10.077, 2.084, 15.426], [0.298, 8.858, 20.796], [9.055, 3.28, 22.601], [3.802, 8.858, 20.793], [1.528, 0.926, 15.629], [8.493, 6.881, 16.827], [3.806, 6.136, 20.594], [3.834, 10.32, 16.794], [0.704, 8.994, 14.099], [7.296, 8.856, 20.794], [9.047, 9.97, 21.079], [7.3, 6.138, 20.594], [9.048, 0.836, 22.552], [2.195, 10.376, 18.92], [2.127, 9.543, 15.822], [5.55, 9.974, 21.082], [7.307, 3.608, 20.786], [2.051, 3.277, 22.595], [7.328, 3.56, 18.443], [8.686, 2.131, 18.682], [2.344, 2.815, 15.959], [0.582, 8.649, 16.757], [0.303, 6.138, 20.592], [5.555, 4.724, 21.07], [5.551, 0.839, 22.558], [0.299, 7.381, 22.182], [8.781, 9.272, 18.876], [3.801, 7.382, 22.182], [3.461, 2.734, 17.742], [9.046, 8.526, 22.606], [2.74, 6.882, 14.611], [9.864, 7.642, 15.536], [0.507, 2.835, 17.071], [8.058, 7.191, 18.774], [0.301, 2.134, 22.176], [2.05, 6.082, 22.548], [3.805, 3.606, 20.784], [2.05, 0.835, 22.549], [0.298, 0.887, 20.592], [3.192, 7.793, 16.958], [7.583, 0.488, 18.227], [7.297, 7.382, 22.183], [4.7, 5.77, 16.573], [5.112, 8.725, 17.227], [2.05, 9.969, 21.077], [7.622, 10.438, 14.968], [3.894, 0.862, 18.52], [1.657, 6.63, 12.196], [8.748, 5.089, 18.898], [2.033, 4.815, 19.007], [6.014, 4.091, 14.256], [3.808, 0.887, 20.595], [2.05, 8.525, 22.605], [3.764, 4.654, 18.223], [1.124, 4.278, 11.894], [7.298, 0.888, 20.595], [0.303, 3.607, 20.782], [5.548, 8.529, 22.611], [2.054, 4.721, 21.07], [9.051, 6.084, 22.55], [5.553, 3.282, 22.597], [7.536, 7.66, 12.55], [6.27, 7.342, 18.104], [3.576, 4.567, 13.343], [2.334, 8.15, 13.022], [6.134, 9.804, 13.552], [6.5, 10.443, 11.65], [6.104, 1.883, 18.207], [6.636, 6.172, 15.744], [0.074, 6.091, 14.678], [3.939, 2.437, 14.751], [0.081, 2.036, 18.938], [3.329, 0.981, 13.604], [0.348, 4.565, 18.09], [0.44, 9.33, 18.551]]}, "structure_after_r2SCAN": {"cell_angstrom": [10.5, 10.5, 28.0], "elements": "O O Si O O O O O O Si Si O Si Si Si O O O Si O O O Si O O O Si Si O O Si O O O Si O Si O O Si O O O O O Si O Si O Si Si O O Si Si Si O O O O O Si O O O O Si Si O O O O Hf O O Hf Hf O O Hf O O O Hf O O O O O O O O O Hf O O O Hf Hf O O Hf O Hf O O Hf O Hf O Hf O O O Hf O Hf Hf O O O O O Hf Hf O Hf Hf Hf Hf O O O O O O Hf O O O O Hf O O Sc O O Li O Li O Sc O O Li Li Li Li", "tags": "01111011100000101111101111100001011011100010001001100011011011101101010121122121111122211211222211222111122221212111122222112112111111221122222211111111111111", "positions_angstrom": [[4.499, 5.243, 8.214], [1.741, 2.555, 10.051], [4.6, 3.407, 13.579], [7.082, 4.096, 16.407], [3.374, 9.626, 14.157], [5.368, 9.921, 8.043], [7.155, 6.47, 13.964], [10.173, 2.17, 11.777], [7.624, 2.716, 11.048], [0.792, 3.009, 8.864], [7.914, 2.068, 6.59], [8.447, 5.785, 8.723], [2.76, 0.124, 5.849], [0.438, 2.083, 6.079], [9.223, 6.673, 9.893], [2.792, 8.955, 5.436], [4.331, 8.143, 12.402], [8.455, 6.541, 11.273], [1.458, 5.638, 10.919], [0.256, 6.109, 9.964], [8.953, 0.539, 10.122], [0.823, 3.657, 5.695], [4.855, 8.236, 10.818], [9.441, 8.351, 9.648], [8.775, 9.325, 12.101], [5.854, 1.273, 10.049], [1.26, 2.592, 11.643], [3.788, 9.513, 8.237], [1.086, 4.467, 8.145], [6.609, 2.054, 5.585], [2.963, 7.455, 6.267], [4.947, 6.697, 10.332], [4.731, 3.863, 5.959], [6.686, 1.722, 14.834], [4.396, 5.289, 9.801], [4.02, 1.155, 5.431], [3.278, 6.428, 15.945], [0.427, 9.889, 11.555], [6.36, 8.751, 10.97], [8.201, 5.135, 7.266], [9.337, 1.757, 5.836], [6.716, 5.608, 6.697], [5.218, 8.003, 15.158], [8.079, 3.522, 7.294], [2.84, 0.066, 7.469], [6.01, 0.874, 8.459], [5.337, 4.04, 10.294], [5.057, 2.26, 6.117], [9.622, 5.495, 6.496], [9.083, 2.13, 10.595], [5.987, 2.708, 10.921], [3.342, 8.028, 7.744], [1.396, 0.926, 5.389], [5.08, 5.308, 6.684], [4.772, 8.867, 13.827], [7.127, 3.257, 14.967], [7.493, 1.018, 7.78], [5.212, 2.466, 12.324], [8.69, 3.333, 14.599], [1.676, 6.366, 6.284], [2.825, 5.244, 10.165], [10.149, 9.814, 13.06], [9.745, 3.043, 9.435], [4.261, 6.503, 5.886], [3.844, 9.184, 9.893], [8.521, 8.689, 14.394], [0.707, 5.04, 6.633], [9.557, 9.618, 10.65], [0.707, 1.94, 7.661], [2.223, 1.77, 12.512], [5.08, 1.998, 7.73], [9.523, 0.585, 13.869], [9.0, 4.728, 20.962], [2.433, 4.997, 16.252], [8.752, 0.814, 16.374], [3.748, 2.141, 22.068], [7.248, 2.142, 22.07], [5.563, 4.565, 18.894], [5.497, 6.09, 22.443], [1.631, 5.263, 13.736], [1.032, 3.398, 14.459], [5.405, 9.967, 18.816], [6.708, 9.796, 16.554], [10.038, 2.093, 15.324], [0.244, 8.865, 20.686], [9.001, 3.286, 22.492], [3.748, 8.864, 20.683], [1.486, 0.916, 15.56], [8.458, 6.901, 16.735], [3.752, 6.142, 20.484], [3.809, 10.311, 16.702], [0.652, 8.973, 14.035], [7.242, 8.863, 20.685], [8.993, 9.977, 20.97], [7.246, 6.144, 20.484], [8.994, 0.842, 22.442], [2.142, 10.38, 18.79], [2.08, 9.537, 15.778], [5.496, 9.98, 20.972], [7.253, 3.614, 20.676], [1.997, 3.283, 22.486], [7.277, 3.554, 18.346], [8.636, 2.131, 18.585], [2.295, 2.798, 15.888], [0.531, 8.622, 16.68], [0.249, 6.144, 20.483], [5.501, 4.73, 20.961], [5.497, 0.845, 22.449], [0.245, 7.387, 22.072], [8.735, 9.277, 18.774], [3.747, 7.388, 22.072], [3.413, 2.73, 17.661], [8.992, 8.532, 22.497], [2.728, 6.89, 14.526], [9.825, 7.637, 15.44], [0.46, 2.838, 16.981], [8.022, 7.192, 18.681], [0.247, 2.141, 22.066], [1.996, 6.088, 22.439], [3.751, 3.612, 20.674], [1.996, 0.842, 22.439], [0.244, 0.893, 20.483], [3.163, 7.774, 16.892], [7.543, 0.49, 18.128], [7.243, 7.388, 22.074], [4.67, 5.751, 16.489], [5.078, 8.722, 17.154], [1.996, 9.975, 20.967], [7.58, 10.444, 14.887], [3.859, 0.866, 18.414], [1.626, 6.633, 12.154], [8.688, 5.092, 18.784], [1.973, 4.82, 18.895], [5.977, 4.1, 14.17], [3.754, 0.893, 20.485], [1.996, 8.531, 22.495], [3.711, 4.658, 18.132], [1.096, 4.276, 11.836], [7.244, 0.894, 20.486], [0.249, 3.613, 20.672], [5.494, 8.535, 22.501], [2.0, 4.727, 20.961], [8.997, 6.09, 22.441], [5.499, 3.288, 22.487], [7.504, 7.691, 12.526], [6.239, 7.326, 18.001], [3.54, 4.552, 13.255], [2.282, 8.167, 12.962], [6.079, 9.79, 13.5], [6.429, 10.448, 11.635], [6.057, 1.876, 18.092], [6.612, 6.163, 15.697], [0.058, 6.08, 14.631], [3.91, 2.44, 14.701], [0.036, 2.009, 18.804], [3.313, 0.956, 13.584], [0.288, 4.567, 18.001], [0.397, 9.306, 18.473]]}, "run_times": ["melt and quench of 2 cells with the learned potential PET-MAD, 64 runs (158 atoms): 2,094 to 6,253 s each on 4 vCPUs (AMD EPYC, Intel Xeon).", "r²SCAN relaxation, 127 runs (158 atoms): 86 to 1,004 s each on 16 vCPUs (AMD EPYC, Intel Xeon).", "HSE06 single point, 4 runs (158 atoms): 359 to 595 s each on 16 vCPUs (AMD EPYC, Intel Xeon)."]}